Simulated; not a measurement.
{"formula": "Mg14AgGa", "space_group": "Amm2", "property": "relaxed structure and formation energy", "method": {"name": "r²SCAN", "program": "dft", "known_error": "On alloys and other crystals with few anions or none in our tests, it missed measured formation enthalpies by 0.05 eV per atom and volumes by 1.5% on average. Its competing phases and elements may have used any of our builds. Put on one zero, their energies agreed within 0.13 meV per atom in nine of ten, but about one magnetic run in fifty ended in another state."}, "notes": ["A learned potential took the relaxation's first steps, and DFT finished it. No distortion of lower symmetry was looked for, except any that an order of spins or orbitals brings, so the crystal may be unstable against one.", "The hull is built from a list of measured and predicted phases of these elements, in the same method. Most of those were relaxed by a learned potential and then loosely by DFT, which in a few left the potential's cell as it was.", "In our tests the cohesive energies of 22 transition metals missed by 0.4 eV per atom on average, and a compound carries its elements' errors in proportion.", "The states at the Fermi level are averaged over about 0.1 eV.", "A label such as Mg1 counts that element's sites, in the structure's order.", "The formation energy is relative to hcp Mg, fcc Ag and α-Ga.", "Our list of phases has no other structure of this formula, so none was compared."], "structure": {"cell": {"a": 10.076, "b": 6.366, "c": 10.71}, "sites": [["Mg", "2a", 0, 0, 0.0001], ["Mg", "2a", 0, 0, 0.5], ["Mg", "4c", 0.2508, 0, 0.1748], ["Mg", "4c", 0.2516, 0, 0.6749], ["Mg", "4d", 0, 0.25, 0.7531], ["Mg", "4e", 0.5, 0.25, 0.103], ["Mg", "8f", 0.2658, 0.2495, 0.921], ["Ag", "2b", 0.5, 0, 0.8423], ["Ga", "2b", 0.5, 0, 0.3422]], "relaxed_in": "r²SCAN", "before_relaxation": {"source": "a calculated one from the Alexandria database", "space_group": "Amm2", "cell": {"a": 10.22, "b": 6.393, "c": 10.704}, "sites": [["Mg", "2a", 0, 0, 0], ["Mg", "2a", 0, 0, 0.4999], ["Mg", "4c", 0.2496, 0, 0.1754], ["Mg", "4c", 0.251, 0, 0.6757], ["Mg", "4d", 0, 0.2498, 0.752], ["Mg", "4e", 0.5, 0.2498, 0.1024], ["Mg", "8f", 0.2632, 0.2494, 0.9227], ["Ag", "2b", 0.5, 0, 0.8457], ["Ga", "2b", 0.5, 0, 0.3435]]}}, "values": {"formation_energy_eV_per_atom": -0.015, "energy_above_hull_meV_per_atom": 50, "cohesive_energy_eV_per_atom": 1.87, "band_gap_eV": 0.0, "states_at_fermi_level_per_eV_per_atom": 0.36, "unenhanced_sommerfeld_coefficient_mJ_per_K2_per_mol_of_atoms": 0.86, "density_g_per_cm3": 2.5, "volume_Å3_per_atom": 21.47, "magnetic_order": "none", "dimensions_of_bonding": 3, "is_polar": true, "nearest_neighbours_Å": {"Mg–Ag": 2.97, "Mg–Ga": 2.97, "Mg–Mg": 3.06}, "neighbours": {"Mg1 and Mg2": "12 Mg at 3.09 to 3.23 Å [anticuboctahedron]", "Mg3": "11 Mg at 3.07 to 3.18 Å and 1 Ga at 3.09 Å [cuboctahedron]", "Mg4": "11 Mg at 3.06 to 3.18 Å and 1 Ag at 3.08 Å [cuboctahedron]", "Mg5": "12 Mg at 3.09 to 3.23 Å [anticuboctahedron]", "Mg6": "2 Ga at 3.02 and 3.21 Å, 2 Ag at 3.02 and 3.21 Å and 8 Mg (4 at 3.06, 2 at 3.07 and 2 at 3.18 Å) [anticuboctahedron]", "Mg7": "1 Ag at 2.97 Å, 1 Ga at 2.97 Å and 10 Mg at 3.06 to 3.23 Å [cuboctahedron]", "Ag": "10 Mg at 2.97 to 3.21 Å and 2 Ga at 3.18 Å [anticuboctahedron]", "Ga": "10 Mg at 2.97 to 3.21 Å and 2 Ag at 3.18 Å [anticuboctahedron]"}, "lowest_mixture_of_other_formulas": [{"formula": "Mg", "share_of_atoms": 0.487}, {"formula": "Mg26Ag7", "space_group": "Fm-3", "share_of_atoms": 0.295, "formation_energy_eV_per_atom": -0.117, "structure_is_from": "the Materials Project"}, {"formula": "Mg5Ga2", "space_group": "Ibam", "share_of_atoms": 0.219, "formation_energy_eV_per_atom": -0.142, "structure_is_from": "the Materials Project"}], "energy_above_that_mixture_meV_per_atom": 50}, "notes_on_the_results": {"notes": ["No moments survive from a start with parallel spins."]}, "run_times": {"relaxation_and_ground_state": ["The learned potential PET-MAD, first guess at the structure, which DFT may not use (16 atoms): 15 s on 4 vCPUs (Intel Xeon).", "r²SCAN single point, 2 runs (16 atoms): 27 s (108 k-points, light settings) and 34 s (32 k-points, spin-polarised) on 4 vCPUs (Intel Xeon).", "r²SCAN single point, 2 runs (16 atoms): 19 s (108 k-points, spin-polarised, light settings) and 64 s (640 k-points) on 16 vCPUs (Intel Xeon).", "r²SCAN relaxation, 2 runs (16 atoms): 36 s (120 k-points, 5 steps) and 87 s (640 k-points, 4 steps) on 16 vCPUs (Intel Xeon).", "r²SCAN single point with band energies (16 atoms, 144 k-points, bands at 126 k-points): 32 s on 16 vCPUs (Intel Xeon).", "Together these used 69 vCPU-minutes."]}}